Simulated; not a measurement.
{"formula": "MgHfIrAl", "space_group": "F-43m", "property": "refractive index and optical absorption", "method": {"name": "r²SCAN by independent particles, moved to HSE06's gap, without excitons, local fields, phonons or spin–orbit coupling", "program": "dft", "known_error": "In our tests on 54 crystals with direct gaps over 1.2 eV, it missed the refractive index measured below the gap by 3% on average, while Abbe numbers were about a quarter too high, and absorption near the edge was often only half the measured."}, "notes": ["If p, d or f levels of Ir form a band edge, spin–orbit coupling mixes them, which can brighten a weak or forbidden transition, though not one that parity forbids.", "The onsets share the error of HSE06's gap. In our tests on nine compounds of Pd, Pt or Ir without moments, none an oxide, fluoride or chloride, HSE06 missed the measured gap by 0.3 eV on average, either way.", "The remaining notes are on the crystal's structure and ground state.", "In an intermetallic compound, boride, carbide or silicide of a transition metal, the gap in r²SCAN can be too wide as well as too narrow."], "caution": "Some of these results are doubtful; see the notes after them.", "structure": {"cell": {"a": 6.387}, "sites": [["Mg", "4a", 0, 0, 0], ["Hf", "4c", 0.25, 0.25, 0.25], ["Ir", "4b", 0.5, 0.5, 0.5], ["Al", "4d", 0.75, 0.75, 0.75]], "relaxed_in": "r²SCAN", "starting_structure": "a calculated one from the Open Quantum Materials Database"}, "values": {"refractive_index_at_long_wavelengths": 3.96, "electronic_permittivity": 15.7, "refractive_index_at_589_nm": 5.09, "abbe_number": null, "onset_of_direct_absorption_at_1_per_μm_eV": 2.06, "onset_above_band_gap_eV": 0.54, "onset_of_direct_absorption_at_10_per_μm_eV": 2.33, "direct_absorption_at_589_nm_per_μm": 1.3, "efficiency_of_an_ideal_solar_cell_0.5_μm_thick_by_direct_absorption_percent": 15.3}, "ground_state": {"method": "r²SCAN", "program": "dft", "energy_above_hull_meV_per_atom": 56, "magnetic_order": "none"}, "notes_on_the_results": {"notes": ["Every transition is moved up by 0.28 eV, which makes the least direct gap 1.94 eV, as in HSE06. The band gap in HSE06 is 1.52 eV, and without phonons nothing is absorbed between the two.", "The transition across r²SCAN's least direct gap, at L, is weak: its Kane energy 2|p|²/m is 0.39 eV, as a mean over polarisations. That is summed over the 2 transitions within about 0.03 eV of the lowest. The first transition at that point whose mean Kane energy is 1 eV or more lies 1.18 eV higher.", "Up to 9 eV, the mean ε₂, smoothed by 0.1 eV, has peaks of 18 at 2.5 eV, 40 at 3.3 eV, 22 at 4.9 eV and 9.4 at 6.8 eV.", "Light of 589 nm lies above the direct gap, so the index there is the real part of a complex one, which we haven't tested and which can change fast with the wavelength. The index rises by 0.0917 from 656 to 486 nm, for an Abbe number of 44.7, which doesn't count, since the crystal absorbs at or near those wavelengths.", "Sunlight (AM1.5G) offers 28.4 mA/cm² above the band gap of 1.52 eV, of which a film 500 nm thick on a mirror, with no reflection at its front, absorbs 13.8 by direct transitions. With only the radiative loss of a perfect absorber with that gap, a film's efficiency would be 15.3%. With so indirect a gap a real film also absorbs with a phonon's help, as silicon does, and could be far more efficient.", "Spin–orbit coupling, which is left out, narrows the least direct gap by 0.07 eV, and may move the onsets by as much."]}, "run_times": {"this_property": ["HSE06 single point with band energies (4 atoms, 6×6×6 k-mesh, bands at 1 k-point): 10 s on 16 vCPUs (AMD EPYC).", "r²SCAN single point with independent-particle optics (4 atoms, 6×6×6 k-mesh, 53 bands, k·p interpolation between the k-points): 17 s on 4 vCPUs (AMD EPYC).", "r²SCAN single point with independent-particle optics (4 atoms, 6×6×6 k-mesh, 1 k-point for the optics, 17 empty bands): 6 s on 4 vCPUs (AMD EPYC).", "Together these used 4.2 vCPU-minutes."]}}